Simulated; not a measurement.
{"property": "capture of carriers at a defect's level", "host": "wurtzite GaN", "formula": "GaN", "space_group": "P6_3mc", "defect": "N on a site of Ga", "symbol": "N_Ga", "level": "(0/-1)", "method": "Every value is calculated by DFT, and not measured, in our plane-wave PAW DFT code. Each is under its method's name: the screened hybrid HSE06; DD-r²SCAN, which is r²SCAN with a share of 1/ε∞ = 0.184 of unscreened exact exchange; the middle-range hybrid HISS; or plain r²SCAN, whose gap is too narrow. The cell has 156 sites, on r²SCAN's lattice, with one mean-value k-point and smooth cutoffs centred on 480 eV (HSE06 and HISS) and 510 eV (DD-r²SCAN and r²SCAN). Each charge's start came from a search of many sites, shapes and spins in r²SCAN and HSE06. HSE06 relaxed those starts. To find two states that a downhill path joins, one charge's structure is then given the other charge and relaxed. Each method relaxed both states at those spins, and followed each along the line through the minima, with closed shells kept unpolarised. Lower electronic states were searched for at both minima's structures, and not at the other points. The points take a looser SCF tolerance than the default, which moved a test's energy by under 0.2 meV. Where the carrier leaves its orbital on the defect, the difference of the two curves is extended as a straight line. Levels have Kumagai and Oba's correction (Phys. Rev. B 89, 195205), and count from that method's own band edges. The ions beyond the cell are added, as a second vibration that a point charge displaces, to the relaxation energies, Huang–Rhys factors, light, barriers and cross-sections. Cross-sections follow Alkauskas, Yan and Van de Walle (Phys. Rev. B 90, 075202), on each method's anharmonic curves. All take HSE06's electron–phonon coupling with the bands within 26 meV of the edge, uncorrected for the cell's charge, and a point charge's Sommerfeld factor at HSE06's harmonic mean mass. That analysis is by our own code. There is no spin–orbit coupling, dispersion term, vibrational entropy or narrowing of the gap by vibrations.", "lab_check": {"result": "This kind missed most of the marks that were set before it was compared with measurements. Only its levels passed. The figures are HSE06's, mostly for Si, Ge and GaN, and no gate oxide or silicon nitride was checked.", "levels": "Passed in HSE06 and DD-r²SCAN, and missed in the other two. 55 of 57 were found, and missed by 0.13 eV on average (10% of the gap), and by up to 0.67. DD-r²SCAN's missed by 0.13, HISS's by 0.18 and r²SCAN's by 0.28. Differences within a host missed by 0.14 eV, which is 90% of their mean size, though those over 0.2 eV had the right sign in 93% of pairs. The only three in oxides (Ga₂O₃ and ZnO) were all about 0.4 eV too shallow (34 to 71% of their depth). HSE06's gaps of GaN and AlN are 8% too narrow, and the other hybrids' 5 to 16% too wide. Oxides' gaps may be further off.", "relaxation_energies": "Missed. 20 were too large by 0.17 eV on average (53% of the measured mean), as an offset and not a factor, and the other hybrids' were larger still. In GaN about 0.07 eV of that comes from how the measured ones are defined. Changes within a host were good to 28%, and those over 0.1 eV had the right sign in 96% of pairs. Ten phonon energies were 37% too low, largely as they leave out the ions beyond the cell.", "light": "Missed. All 16 energies were too low, by 0.45 eV on average (17%; DD-r²SCAN's missed by 12% and HISS's by 11%) and by up to 1.3 in ZnO, though changes over 0.2 eV within a host all had the right sign. Ten widths in GaN were within 11% on average, but their order was unreliable.", "cross_sections": "Missed badly. 30 of 44 got a value. The 16 that release under three times their relaxation energy were off by a median factor of 10, and by up to 10⁵. The other 14 were off by a median factor of about 6,000, and by up to 10¹⁰ or more, nearly all too low, as were all 7 at attractive centres.", "barriers": "Missed. The cross-sections' own had a value for only 11, which missed by 0.02 eV on average, or as much as their size. Of the 16 classical barriers on the curves, 8 were under 0.1 eV, and the rest were 0.12 to 2.3 eV. So a high barrier or a small cross-section here doesn't show that the real capture is slow."}, "known_error": "A random sample, of 69 levels of 25 defects, was repeated in HSE06 in a cell about twice as large, at one k-point. In gaps over 2 eV the levels moved by 0.3% of the gap on average, the relaxation energies by 1.5% of their mean and the barriers by 5% of theirs. In narrower gaps those were 1.3%, 7% and 27%, the last mostly in a few cases. Cross-sections typically moved under twofold, but at worst by over 10⁵ (in Ge). By the later, fuller set of those repeats, about one in nine distances between the minima, and one in seven Huang–Rhys factors, moved by 10% or more. Searching 26 crossings in all coordinates changed their barriers by about 20% of their mean, and lowered 5 by over 0.1 eV. In a small cell, VASP's HSE06 repeated 172 sums of the two relaxation energies to 0.3% of their mean in the wider gaps, and to 0.5% in the narrower. In one more it ended in another electronic state, and was 55% higher. A barrier that rests on an extended curve is rough. Searching 47 defects again, with three times the random moves, found a state that was over 0.1 eV lower at 5 of their 154 stable charges (3%), all in oxides.", "definitions": "Q is the mass-weighted distance along the straight line from the higher charge's minimum (x = 0) to the lower's (x = 1). A charge's relaxation energy is its energy at the other's structure above its own minimum. Its phonon energy is from the cell's curvature along Q about that minimum, and its Huang–Rhys factor counts the phonons in its relaxation. A barrier on the curves is the least classical energy at which the two states meet, with the carrier at its band's edge. Tunnelling or a crossing off the line can make a real activation energy far lower, and a repulsive centre's field adds to it. Marcus's is (released − λ)²/4λ, for the mean relaxation energy λ, where the two are within twofold. A capture is inverted if it releases more than the final charge's relaxation energy. Light's energies are vertical ones, between the level and that band's edge. They're given where they lie in the gap and both charges keep the carrier on the defect, and don't show that it glows. A width is at half height, for a Gaussian. It takes one vibration along the line for all those in the cell, and so is narrower than they would give wherever soft and stiff ones both take part. A cross-section is for direct capture by many phonons alone, into one final structure, and is the coefficient over √(3kT/m), with the density-of-states mass. It leaves out capture through excited or hydrogen-like states, other vibrations, Auger capture and light, so a real one can be far larger. The carrier is taken to be in its band, though many oxides trap holes by themselves. A host's atom between the sites, with an empty site beside it, has sometimes just swung aside by about 1 Å, with its bonds whole. A small v is a vacancy.", "notes_with_values_in_HSE06_unless_they_name_another_method": ["Some of these results are doubtful; see the notes after them."], "band_gap_eV": {"HSE06": 3.21, "DD-r²SCAN": 3.69, "HISS": 4.06, "r²SCAN": 2.36}, "level_above_valence_band_eV": {"HSE06": 2.15, "DD-r²SCAN": 2.34, "HISS": 2.46, "r²SCAN": 1.76}, "distance_between_the_minima_u½Å": {"HSE06": 2.9, "DD-r²SCAN": 2.6, "HISS": 2.32, "r²SCAN": 2.4}, "longest_move_of_an_atom_Å": {"HSE06": 0.45, "DD-r²SCAN": 0.35, "HISS": 0.28, "r²SCAN": 0.36}, "part_of_each_relaxation_energy_from_ions_beyond_the_cell_eV": 0.14, "states": [{"charge": 0, "net_spin_μB": 0, "structure_in_HSE06": "One N lies 0.42 Å from a 4-fold site of Ga, with 2 N at 1.40 to 1.41 Å.", "relaxation_energy_eV": {"HSE06": 0.88, "DD-r²SCAN": 0.96, "HISS": 0.99, "r²SCAN": 0.71}, "phonon_energy_meV": {"HSE06": 31, "DD-r²SCAN": 33, "HISS": 37, "r²SCAN": 32}, "Huang_Rhys_factor": {"HSE06": 25.0, "DD-r²SCAN": 26.0, "HISS": 24.0, "r²SCAN": 19.0}}, {"charge": -1, "net_spin_μB": 1, "structure_in_HSE06": "One N lies 0.57 Å from a 4-fold site of Ga, with 2 N at 1.45 Å.", "relaxation_energy_eV": {"HSE06": 0.64, "DD-r²SCAN": 0.69, "HISS": 0.79, "r²SCAN": 0.52}, "phonon_energy_meV": {"HSE06": 25, "DD-r²SCAN": 27, "HISS": 31, "r²SCAN": 23}, "Huang_Rhys_factor": {"HSE06": 21.0, "DD-r²SCAN": 22.0, "HISS": 22.0, "r²SCAN": 18.0}}], "electron_capture": {"reaction": "N_Ga(0) + e⁻ → N_Ga(-1)", "centre": "neutral", "energy_released_eV": {"HSE06": 1.06, "DD-r²SCAN": 1.35, "HISS": 1.6, "r²SCAN": 0.6}, "barrier_on_the_curves_eV": {"r²SCAN": 0.0}, "Marcus's_barrier_eV": {"HSE06": 0.03, "DD-r²SCAN": 0.08, "HISS": 0.14, "r²SCAN": 0.0}, "emitted_light_eV": {"HSE06": 0.43, "DD-r²SCAN": 0.66, "HISS": 0.81, "r²SCAN": 0.08}, "its_width_at_0_K_eV": {"DD-r²SCAN": 0.37, "HISS": 0.41}, "absorbed_light_that_frees_the_carrier_eV": {"HSE06": 1.94, "DD-r²SCAN": 2.31, "HISS": 2.59, "r²SCAN": 1.31}, "direct_multiphonon_cross_section_at_300_K_cm²": {"HSE06": 3.5e-16, "DD-r²SCAN": 1.9e-17, "HISS": 5.2e-18, "r²SCAN": 2.9e-15}, "its_range_among_the_hybrids_in_decades": 1.8, "in_HSE06": {"coupling_eV_per_u½Å": 0.019, "coupling_taken_at": "N_Ga(-1)", "Sommerfeld_factor_at_300_K": 1.0, "coefficient_at_300_K_cm³_per_s": 9e-09, "cross_section_cm²": {"150 K": 3.3e-16, "450 K": 4.2e-16}, "its_activation_energy_near_300_K_eV": 0.01}}, "hole_capture": {"reaction": "N_Ga(-1) + h⁺ → N_Ga(0)", "centre": "attractive", "energy_released_eV": {"HSE06": 2.15, "DD-r²SCAN": 2.34, "HISS": 2.46, "r²SCAN": 1.76}, "barrier_rests_on_an_extended_curve_in": "DD-r²SCAN, HISS and r²SCAN", "Marcus's_barrier_eV": {"HSE06": 0.64, "DD-r²SCAN": 0.7, "HISS": 0.7, "r²SCAN": 0.54}, "emitted_light_eV": {"HSE06": 1.27, "DD-r²SCAN": 1.38, "HISS": 1.47, "r²SCAN": 1.06}, "its_width_at_0_K_eV": {"HSE06": 0.38, "DD-r²SCAN": 0.45, "HISS": 0.5, "r²SCAN": 0.4}, "absorbed_light_that_frees_the_carrier_eV": {"HSE06": 2.79, "DD-r²SCAN": 3.03, "HISS": 3.24, "r²SCAN": 2.28}, "doubts_on_the_cross_section": "With the coupling at N_Ga(-1) instead, HSE06 gives 1.5e-22 cm². An attractive centre often captures much faster through its hydrogen-like states.", "direct_multiphonon_cross_section_at_300_K_cm²": {"HSE06": 2e-20, "DD-r²SCAN": 6.6e-19, "HISS": 1.3e-18, "r²SCAN": 2e-17}, "its_range_among_the_hybrids_in_decades": 1.8, "in_HSE06": {"coupling_eV_per_u½Å": 0.032, "coupling_taken_at": "N_Ga(0)", "Sommerfeld_factor_at_300_K": 12.0, "coefficient_at_300_K_cm³_per_s": 2e-13, "cross_section_cm²": {"150 K": 1.1e-20, "450 K": 5.8e-20}, "its_activation_energy_near_300_K_eV": 0.05}}, "agreement_between_methods": {"the_level_lies": {"in the gap's upper half": "HSE06, DD-r²SCAN, HISS and r²SCAN"}, "the_lower_barrier_on_the_curves_is": {"the electron's": "HSE06, DD-r²SCAN, HISS and r²SCAN"}, "the_electron's_capture_is": {"inverted": "HSE06, DD-r²SCAN, HISS and r²SCAN"}, "the_hole's_capture_is": {"inverted": "HSE06, DD-r²SCAN, HISS and r²SCAN"}, "range_of_λ_among_the_hybrids_as_percent_of_its_mean": 16}, "atoms_in_HSE06": {"orbital_that_takes_the_carrier": "By Löwdin's projections at x = 0.5 and one k-point, which can make like atoms differ, it has 36% on N1 (mostly p), 28% on N4 (mostly p), 5% on N2 (mostly p) and 5% on N3 (mostly p), and 3% on the half of the atoms that is furthest from the defect.", "bonds_and_near_distances_that_change_most_Å_from_0_to_-1": ["N4–Ga3 3.006 → 2.372", "N1–N4 2.39 → 2.76", "Ga3–N6 1.973 → 2.103", "Ga2–N2 2.053 → 1.984", "Ga1–N3 2.049 → 1.980", "N2–N1 1.402 → 1.452", "N3–N1 1.405 → 1.454"], "columns": "atom | place at x = 0, in Å from the defect's middle | move to x = 1, in Å | moments at x = 0 and 1, in μB | Bader charges likewise", "nearest_atoms": ["N1 | 0.00 0.00 0.00 | -0.17 0.10 0.11 | 0.10 0.61 | 0.02 -0.10", "N2 | -1.09 -0.76 -0.43 | -0.06 -0.02 -0.06 | 0.02 0.08 | -1.04 -1.12", "N3 | 0.12 1.33 -0.43 | -0.01 0.06 -0.06 | 0.02 0.07 | -1.05 -1.12", "N4 | 0.29 -0.16 2.36 | 0.04 -0.02 0.44 | -0.28 0.00 | -1.48 -1.68", "N5 | 2.09 -1.21 -0.53 | -0.01 0.01 0.02 | 0.14 0.05 | -1.57 -1.64", "Ga1 | 0.28 1.59 -2.45 | 0.00 0.00 0.00 | -0.01 0.01 | 1.68 1.68", "Ga2 | -1.24 -1.04 -2.46 | 0.00 0.00 0.00 | -0.01 0.01 | 1.68 1.68", "Ga3 | 0.31 -0.17 5.37 | 0.01 -0.01 -0.19 | 0.00 0.00 | 1.69 1.71", "N6 | 0.31 -0.18 7.34 | 0.00 0.00 -0.06 | 0.00 0.00 | -1.69 -1.68"]}, "curves_in_HSE06": {"columns": "x | Q in u½Å | the cell's energy in eV above its own minimum, of N_Ga(0) | of N_Ga(-1). Brackets mark a point that the curve leaves out, as one charge's electrons are changing their state there or before it, and a dash one that wasn't obtained.", "points": ["-1.43 | -4.15 | 2.639 | (4.310)", "-1.09 | -3.14 | 1.419 | 2.875", "-0.74 | -2.15 | 0.625 | 1.794", "-0.40 | -1.16 | 0.168 | 1.041", "0.00 | 0.00 | 0.000 | 0.493", "0.25 | 0.72 | 0.056 | 0.275", "0.50 | 1.45 | 0.212 | 0.126", "0.75 | 2.17 | 0.448 | 0.034", "1.00 | 2.90 | 0.733 | 0.000", "1.52 | 4.40 | 1.445 | 0.252", "1.75 | 5.08 | 2.018 | 0.678", "1.98 | 5.73 | 2.946 | 1.494", "2.16 | 6.27 | (4.231) | 2.705"]}, "host_crystal": {"primitive_cell_Å": ["3.1839 0.0000 0.0000", "-1.5920 2.7574 0.0000", "0.0000 0.0000 5.1846"], "supercell_matrix": [[3, -1, 1], [-2, -3, 2], [1, -2, -2]], "nearest_image_Å": 12.6, "means_over_directions_in_r²SCAN": {"optical_permittivity": 5.43, "static_permittivity": 9.95, "mean_longitudinal_optical_phonon_meV": 91}, "masses_of_one_band_and_valley_in_HSE06": {"electron": {"density_of_states": 0.2, "harmonic_mean": 0.2}, "hole": {"density_of_states": 1.4, "harmonic_mean": 0.51}}}, "notes_on_the_results": {"notes_with_values_in_HSE06_unless_they_name_another_method": ["This N_Ga(0) lies 0.14 eV above the lowest that was found at that charge, and so is metastable. The level between the two charges' lowest states is at 2.29 eV from the valence band's edge."]}, "run_times": ["HSE06 relaxation and search for lower electronic states in our DFT code, 4 runs (156 atoms): 18 to 86 s each on one H200.", "HSE06 in our DFT code: both charges' relaxations, the points of both curves, and the searches for lower electronic states (156 atoms): 209 s on one H200.", "HSE06 relaxation of the perfect supercell, and band edges in the primitive cell, in our DFT code (156 atoms): 19 s on one H200.", "HSE06 electron–phonon couplings with the band edges in our DFT code (156 atoms): 135 s on one H200.", "DD-r²SCAN in our DFT code: both charges' relaxations, the points of both curves, and the searches for lower electronic states (156 atoms): 245 s on one H200.", "DD-r²SCAN relaxation of the perfect supercell, and band edges in the primitive cell, in our DFT code (156 atoms): 17 s on one H200.", "HISS in our DFT code: both charges' relaxations, the points of both curves, and the searches for lower electronic states (156 atoms): 254 s on one H200.", "HISS relaxation of the perfect supercell, and band edges in the primitive cell, in our DFT code (156 atoms): 28 s on one H200.", "r²SCAN in our DFT code: both charges' relaxations, the points of both curves, and the searches for lower electronic states (156 atoms): 1,279 s on 32 vCPUs (Intel Xeon).", "r²SCAN relaxation of the perfect supercell, and band edges in the primitive cell, in our DFT code (156 atoms): 12 s on one H200."]}